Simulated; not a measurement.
{"formula": "Ga2SbAs", "space_group": "I-42d", "property": "lattice thermal conductivity", "of": {"temperature_K": 300}, "method": {"name": "the phonons' Boltzmann equation with three-phonon, four-phonon and isotope scattering, and wave-like tunnelling between branches, on forces from r²SCAN+rVV10", "program": "The DFT code, phono3py 4.13 and FourPhonon 1.3, with our own scripts for the force constants", "known_error": "In our test of r²SCAN near 300 K on 44 crystals that are bonded in three dimensions, it lay typically 13% above single crystals' measured values and 50% above polycrystals', and one in ten was off by a factor of 2."}, "notes": ["Sb and As are ordered here on sites with like surroundings, over which a real sample may mix them at random. The conductivity is the ordered model's. Scattering by disorder is left out, so the disordered alloy's may be several times lower, above all where it mixes unlike masses.", "The conductivity is a mean over directions, for the perfect lattice as it is at 0 K, whether or not that survives to this temperature.", "The force constants were fitted to the forces in 140 randomly displaced supercells, with Born charges found by perturbation theory with r²SCAN.", "The strongest bonds set the cubic forces' share, which says little of a loosely held atom.", "The carriers' medians are weighted by the heat that each mode carries, and that of the free path needn't be the product of the other two. These medians follow whichever modes still carry the heat, so more scattering can raise them.", "Branches are counted from the lowest at each wavevector.", "The phonons' mesh has 1,210 wavevectors, and a listed mode's share of the heat is that of all its equivalent wavevectors together. The modes nearest Γ also stand for the longer waves that the mesh misses, so their shares, and those of the lowest frequencies, depend on the mesh.", "Tunnelling between branches is in the conductivity, and is left out of the shares of the heat and of the medians. Tunnelling isn't calculated again for any figure in grains, with one isotope or without four-phonon scattering.", "The grains' walls are taken to scatter every phonon.", "Wavevectors q are in the reciprocal axes of the conventional cell.", "The values leave out spin–orbit coupling.", "The remaining notes are on the crystal's structure and ground state.", "Without spin–orbit coupling, a narrow gap in r²SCAN+rVV10 of a compound of Sb, Te, Hg or Tl can be too wide as well as too narrow.", "With spin–orbit coupling a gap in r²SCAN+rVV10 is usually too narrow, so it needn't be nearer the real one than the gap without."], "values": {"conductivity_W_per_m_K": 22, "conductivity_by_axis_W_per_m_K": {"a": 23, "b": 23, "c": 20}, "isotopically_pure_conductivity_W_per_m_K": 22, "conductivity_in_100_nm_grains_W_per_m_K": 8.6, "lattice_thermal_diffusivity_mm2_per_s": 14, "isochoric_heat_capacity_MJ_per_m3_K": 1.54, "heat_carriers": {"median_free_path_nm": 190, "median_speed_km_per_s": 2.4, "median_lifetime_ps": 75, "percent_of_heat_capacity_that_carries_half_the_heat": 1.3}, "frequency_below_which_heat_is_carried_cm-1": {"50%": 45, "90%": 108}, "percent_of_heat_by_frequency_cm-1": {"0 to 20": 11, "20 to 40": 30, "40 to 60": 27, "60 to 80": 13, "80 to 100": 7, "100 to 120": 6, "120 to 140": 3, "over 140": 4}, "percent_of_heat_by_branch": {"1": 27, "2": 23, "3": 21, "4": 3, "5": 3, "6": 4, "7 to 24": 19}, "modes_that_carry_the_most_heat": [{"branch": 3, "at": "q = (1/11, 0, 0)", "equivalent_wavevectors": 4, "frequency_cm-1": 22, "speed_km_per_s": 4.3, "lifetime_ps": 460, "percent_of_heat": 4.7}, {"branch": 1, "at": "q = (1/11, 0, 1/5)", "equivalent_wavevectors": 8, "frequency_cm-1": 17, "speed_km_per_s": 2.1, "lifetime_ps": 630, "percent_of_heat": 2.9}, {"branch": 3, "at": "q = (1/11, 0, 1/5)", "equivalent_wavevectors": 8, "frequency_cm-1": 36, "speed_km_per_s": 4.5, "lifetime_ps": 120, "percent_of_heat": 2.5}, {"branch": 1, "at": "q = (1/11, 0, 0)", "equivalent_wavevectors": 4, "frequency_cm-1": 15, "speed_km_per_s": 2.9, "lifetime_ps": 530, "percent_of_heat": 2.4}, {"branch": 2, "at": "q = (1/11, 0, 0)", "equivalent_wavevectors": 4, "frequency_cm-1": 15, "speed_km_per_s": 2.9, "lifetime_ps": 490, "percent_of_heat": 2.2}, {"branch": 3, "at": "q = (0, 0, 1/5)", "equivalent_wavevectors": 2, "frequency_cm-1": 24, "speed_km_per_s": 4.2, "lifetime_ps": 330, "percent_of_heat": 1.9}, {"branch": 2, "at": "q = (1/11, 0, 1/5)", "equivalent_wavevectors": 8, "frequency_cm-1": 23, "speed_km_per_s": 2.9, "lifetime_ps": 220, "percent_of_heat": 1.9}, {"branch": 1, "at": "q = (2/11, 1/11, 1/5)", "equivalent_wavevectors": 16, "frequency_cm-1": 30, "speed_km_per_s": 2.4, "lifetime_ps": 200, "percent_of_heat": 1.7}], "heat_capacity_weighted_anharmonic_linewidth_percent_of_frequency": 0.5, "cubic_forces_at_classical_thermal_displacements_percent_of_harmonic": 17, "four_phonon_percent_of_heat_carrying_phonons_scattering": 10, "tunnelling_percent_of_conductivity": 1}, "structure": {"cell": {"a": 5.88, "c": 11.717}, "sites": [["Ga", "8d", 0.2749, 0.25, 0.125], ["Sb", "4a", 0, 0, 0], ["As", "4b", 0, 0, 0.5]], "relaxed_in": "r²SCAN+rVV10", "starting_structure": "a calculated one from the Alexandria database"}, "ground_state": {"method": "r²SCAN+rVV10", "program": "dft", "energy_above_hull_meV_per_atom": 17, "magnetic_order": "none"}, "notes_on_the_results": {"notes": ["The conductivity would be 12% higher without four-phonon scattering, and 1% lower in the relaxation-time approximation.", "Our own correction for the longest sound waves, which phono3py's mesh samples poorly, gives 11% of the conductivity.", "A separate calculation of its harmonic spectrum, by frozen waves, found no imaginary mode at its own wavevectors."]}, "run_times": {"this_property": ["Drawing of randomly displaced supercells: 1 s on 4 vCPUs (Intel Xeon).", "r²SCAN+rVV10 single point, 116 runs: from 5 s (32 atoms, 9 k-points) to 18 s (40 atoms, 12 k-points) on 16 vCPUs (AMD EPYC), summing to 21 min.", "r²SCAN+rVV10 single point, 28 runs (24 atoms): from 15 s (9 k-points) to 26 s (12 k-points) on 4 vCPUs (AMD EPYC), summing to 9.4 min.", "r²SCAN DFPT permittivity and Born charges with their ground state (8 atoms, 200 k-points, further k-points of its own for the field's response): 61 s on 16 vCPUs (AMD EPYC).", "phono3py and FourPhonon, phonon Boltzmann transport with three-phonon scattering and randomly sampled four-phonon processes, after a fit of force constants to given forces (8 atoms, 1,210 three-phonon q-points): 2.5 min on 16 vCPUs (Intel Xeon).", "Together these used 7.2 vCPU-hours."]}}